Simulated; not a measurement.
{"material": "amorphous SiO₂/largely crystalline HfO₂ with an oxide layer of 50% Ba and 50% Bi", "family": "dipole layers between amorphous silica and largely crystalline hafnia", "design": {"dopant": "Ba", "codopant": "Bi", "share": 50}, "added_cations_1e14_per_cm2": {"Ba": 3.63, "Bi": 3.63}, "method": "Learned potentials made this structure. NEP89 quenched the two films, and PET-MAD relaxed them, and then, with every mass set to 25 u, melted the middle of the stack at 5000 K, held it at 3200 K for 4.5 ps, cooled it to 1400 K in 9 ps and then to 100 K, and relaxed it. r²SCAN at 500 eV (PAW, Γ point, dipole correction) then relaxed it for up to 12 steps, towards 0.12 eV/Å. Atoms tagged 0 stayed where the potentials put them, and those tagged 2 moved as one body. The undoped stacks' and crystalline oxides' values were calculated beforehand in the DFT code, with the same PAW files. A threshold shift is the vacuum step of a blank, which is the same stack with a layer of HfO₂, less this stack's.", "check_against_measurements": "This method missed its check: for six elements, differences between mean shifts were 0.32 V off, where 0.25 was allowed and predicting no change gives 0.44. That supports a large change's direction, and not its size. The other quantities are unchecked. No measured shift was compared for Ba. No measured shift was compared for Bi.", "limits": "There is no silicon channel, gate metal or fixed charge, and the layer was put at the interface by hand. The potentials have no explicit long-range electrostatics. PET-MAD's energies favour large dipoles more than r²SCAN's do, so it probably exaggerates differences between layers. The slab's free faces can set its gap. The melt's height is fixed by an assumed volume for each oxide, which the added thickness mostly repeats.", "note": "This is one small glass. Its step scatters from glass to glass by 0.6 to 1.2 V, depending on the layer, so only the mean of many is a prediction. A state's shares are as the DFT code divides it among the atoms, and another division would give other shares.", "zero_of_the_shifts": "The blank only adds HfO₂ to HfO₂, which should shift nothing, yet its vacuum step lies 0.26 ± 0.05 V from that of the stack with no layer, for an unknown cause. So the zero of these shifts is unsure by about that much, and those from the blank were mostly more negative than the measured ones.", "threshold_shift_of_all_cells_V": {"mean": -1.156, "standard_error": 0.077, "cells": 127, "mean_from_the_stack_with_no_layer": -0.893}, "r2SCAN": {"vacuum_step_hafnia_less_silica_eV": -1.023, "slab_gap_eV": 3.872, "highest_filled_state_shares": {"O": 0.8, "Si": 0.0, "Hf": 0.04, "Ba": 0.01, "Bi": 0.16}, "lowest_empty_state_shares": {"O": 0.44, "Si": 0.02, "Hf": 0.03, "Ba": 0.03, "Bi": 0.47}, "threshold_shift_V": -0.617, "largest_force_left_eV_per_angstrom": 0.1, "dopants": {"Ba": {"effective_coordination_number": 5.09, "oxygen_bond_angstrom": 2.69, "share_of_its_oxygens_on_Si": 0.55, "share_of_its_oxygens_on_Hf": 0.55}, "Bi": {"effective_coordination_number": 3.67, "oxygen_bond_angstrom": 2.209, "share_of_its_oxygens_on_Si": 0.13, "share_of_its_oxygens_on_Hf": 0.93}}, "Si_O_Si_bridges": 45, "oxygens_on_one_Si": 7, "O_O_bonds": 0}, "HSE06_on_that_structure": {"vacuum_step_hafnia_less_silica_eV": -1.147, "slab_gap_eV": 4.655}, "structure_from_the_learned_potentials": {"cell_angstrom": [10.5, 10.5, 30.0], "elements": "O O Si O Si O Si O O O O Si O Si O O Si O O O O O O Si O O O O Si O O O Si Si Si O O Si O O Si O Si O O Si Si O O Si O Si Si O Si Si O O O O O O O O O O O Si O O Si Si O O Hf Hf O O O Hf Hf O O O O Hf Hf O Hf O Hf Hf O O O O O O O Hf Hf O O O O O O O O O Hf Hf O O O Hf Hf O O Hf O Hf O O O O Hf O Hf Hf O Hf Hf O O O O O Hf O Hf O O O Ba Ba Bi O Ba O Bi O Bi O O Ba O O O O O Bi", "tags": "000011001110110101010000001100001000010110110011101011110100011001001010111221221112122122212111212211112111122112121222212221112221122212121221111111111111111111", "positions_angstrom": [[2.664, 7.051, 7.715], [5.564, 3.476, 8.187], [6.219, 0.589, 7.217], [2.446, 10.055, 9.127], [2.699, 2.67, 13.477], [7.964, 10.225, 10.632], [6.163, 3.412, 6.686], [1.375, 8.033, 5.682], [9.37, 0.264, 12.878], [6.998, 7.14, 10.354], [9.509, 8.337, 11.852], [8.824, 4.387, 7.504], [5.524, 6.238, 12.508], [5.217, 2.398, 11.593], [7.292, 1.156, 8.329], [0.652, 5.495, 11.302], [5.41, 6.345, 6.193], [4.466, 6.625, 10.178], [6.736, 7.254, 5.883], [0.045, 10.229, 10.358], [0.376, 8.959, 7.934], [8.032, 5.595, 8.184], [9.531, 3.603, 8.744], [0.558, 3.048, 8.766], [3.46, 4.846, 8.765], [6.916, 9.828, 6.482], [2.194, 1.196, 14.1], [6.583, 2.881, 12.45], [0.179, 8.973, 6.335], [4.008, 6.889, 5.499], [3.392, 2.081, 8.787], [5.607, 4.732, 5.869], [0.392, 3.948, 11.594], [7.649, 8.38, 6.674], [3.836, 6.4, 8.642], [9.908, 4.815, 6.364], [5.872, 1.86, 6.22], [9.357, 9.941, 11.492], [5.21, 6.528, 7.791], [1.31, 7.987, 10.359], [7.79, 3.519, 11.428], [7.77, 8.082, 8.284], [5.956, 6.11, 10.996], [9.588, 6.787, 9.934], [9.162, 8.438, 6.036], [3.307, 0.58, 8.164], [8.149, 6.854, 9.241], [8.07, 2.327, 10.413], [9.279, 3.808, 12.058], [0.934, 4.253, 6.258], [1.27, 3.206, 12.778], [4.21, 3.451, 9.05], [7.262, 1.013, 9.965], [4.009, 0.048, 15.785], [1.006, 9.311, 9.408], [3.133, 10.365, 14.418], [0.987, 2.714, 5.636], [4.642, 3.544, 10.61], [1.383, 4.032, 7.787], [1.86, 5.415, 5.625], [4.829, 0.07, 7.913], [0.92, 3.054, 10.327], [5.751, 1.16, 10.664], [2.594, 0.757, 6.709], [7.766, 3.491, 6.705], [6.991, 4.778, 10.82], [0.278, 0.039, 5.829], [2.464, 6.873, 6.095], [4.169, 9.956, 13.281], [0.528, 1.597, 8.018], [0.121, 7.14, 11.242], [1.073, 1.298, 6.488], [4.872, 4.927, 18.681], [4.442, 7.507, 16.1], [9.31, 5.187, 16.562], [2.416, 8.788, 24.081], [0.946, 8.791, 22.687], [0.019, 6.48, 15.623], [8.917, 8.799, 22.48], [2.418, 1.786, 24.08], [0.946, 6.994, 19.193], [10.082, 0.108, 20.86], [0.289, 3.775, 16.922], [1.271, 0.04, 24.501], [10.004, 3.474, 20.692], [2.417, 5.284, 24.078], [10.334, 3.538, 22.965], [4.414, 3.515, 20.894], [7.671, 5.29, 24.065], [3.715, 7.037, 24.451], [5.08, 7.039, 22.975], [3.71, 1.657, 20.337], [3.714, 0.038, 24.456], [7.605, 6.501, 15.767], [7.746, 4.75, 17.913], [5.633, 4.113, 16.173], [8.917, 1.789, 22.483], [7.73, 7.533, 19.474], [0.949, 5.287, 22.682], [5.078, 0.038, 22.977], [3.803, 5.379, 20.289], [2.144, 9.068, 14.828], [4.99, 0.033, 20.835], [4.492, 9.203, 18.474], [3.663, 8.792, 22.495], [0.893, 7.239, 12.852], [2.026, 4.995, 19.283], [2.018, 7.447, 17.586], [7.261, 2.92, 19.77], [6.192, 8.79, 22.681], [5.081, 3.538, 22.974], [0.572, 3.568, 18.917], [2.512, 7.267, 20.37], [6.195, 1.787, 22.688], [6.745, 9.349, 16.949], [10.336, 7.039, 22.963], [3.877, 8.787, 20.407], [8.968, 7.042, 24.433], [6.524, 0.037, 24.499], [7.67, 8.79, 24.066], [8.92, 5.291, 22.48], [6.191, 0.174, 18.383], [1.27, 3.539, 24.501], [8.966, 0.042, 24.443], [3.667, 1.786, 22.494], [1.982, 2.173, 19.372], [0.918, 0.252, 19.077], [6.837, 1.58, 17.143], [7.672, 1.788, 24.071], [10.332, 0.042, 22.968], [3.715, 3.534, 24.45], [8.957, 8.828, 20.331], [8.731, 1.785, 20.341], [6.195, 5.29, 22.68], [6.525, 3.542, 24.496], [1.273, 7.036, 24.496], [4.97, 7.036, 20.828], [8.965, 3.54, 24.436], [3.149, 8.944, 16.876], [3.666, 5.285, 22.494], [6.18, 3.4, 18.008], [0.948, 1.79, 22.686], [6.526, 7.041, 24.494], [10.068, 7.096, 20.848], [10.172, 1.992, 14.807], [3.054, 5.168, 16.496], [0.029, 8.196, 14.445], [1.704, 10.308, 17.381], [6.352, 0.174, 14.732], [3.094, 3.744, 14.53], [6.702, 4.909, 14.585], [10.04, 5.558, 18.648], [6.239, 7.29, 17.313], [2.482, 10.309, 20.274], [7.711, 10.485, 19.711], [3.422, 7.676, 12.449], [9.974, 1.722, 18.717], [10.465, 8.846, 18.972], [3.985, 2.156, 12.588], [8.566, 3.957, 15.157], [4.864, 1.776, 18.724], [8.27, 5.477, 20.034]]}, "structure_after_r2SCAN": {"cell_angstrom": [10.5, 10.5, 30.0], "elements": "O O Si O Si O Si O O O O Si O Si O O Si O O O O O O Si O O O O Si O O O Si Si Si O O Si O O Si O Si O O Si Si O O Si O Si Si O Si Si O O O O O O O O O O O Si O O Si Si O O Hf Hf O O O Hf Hf O O O O Hf Hf O Hf O Hf Hf O O O O O O O Hf Hf O O O O O O O O O Hf Hf O O O Hf Hf O O Hf O Hf O O O O Hf O Hf Hf O Hf Hf O O O O O Hf O Hf O O O Ba Ba Bi O Ba O Bi O Bi O O Ba O O O O O Bi", "tags": "000011001110110101010000001100001000010110110011101011110100011001001010111221221112122122212111212211112111122112121222212221112221122212121221111111111111111111", "positions_angstrom": [[2.664, 7.051, 7.715], [5.564, 3.476, 8.187], [6.219, 0.589, 7.217], [2.446, 10.055, 9.127], [2.65, 2.754, 13.397], [7.947, 10.254, 10.605], [6.163, 3.412, 6.686], [1.375, 8.033, 5.682], [9.355, 0.306, 12.826], [6.984, 7.173, 10.344], [9.486, 8.379, 11.818], [8.824, 4.387, 7.504], [5.503, 6.391, 12.512], [5.179, 2.392, 11.569], [7.292, 1.156, 8.329], [0.638, 5.51, 11.22], [5.41, 6.345, 6.193], [4.448, 6.646, 10.174], [6.736, 7.254, 5.883], [0.035, 10.256, 10.325], [0.376, 8.959, 7.934], [8.032, 5.595, 8.184], [9.531, 3.603, 8.744], [0.558, 3.048, 8.766], [3.46, 4.846, 8.765], [6.916, 9.828, 6.482], [2.112, 1.31, 14.026], [6.542, 2.861, 12.434], [0.179, 8.973, 6.335], [4.008, 6.889, 5.499], [3.392, 2.081, 8.787], [5.607, 4.732, 5.869], [0.348, 3.981, 11.554], [7.649, 8.38, 6.674], [3.836, 6.4, 8.642], [9.908, 4.815, 6.364], [5.872, 1.86, 6.22], [9.343, 9.982, 11.449], [5.21, 6.528, 7.791], [1.289, 8.004, 10.341], [7.737, 3.549, 11.427], [7.77, 8.082, 8.284], [5.921, 6.184, 11.003], [9.559, 6.804, 9.929], [9.162, 8.438, 6.036], [3.307, 0.58, 8.164], [8.128, 6.855, 9.237], [7.997, 2.38, 10.384], [9.238, 3.846, 12.006], [0.934, 4.253, 6.258], [1.196, 3.283, 12.766], [4.21, 3.451, 9.05], [7.23, 1.036, 9.957], [3.902, 0.138, 15.63], [1.002, 9.327, 9.398], [3.026, 10.456, 14.266], [0.987, 2.714, 5.636], [4.638, 3.561, 10.601], [1.383, 4.032, 7.787], [1.86, 5.415, 5.625], [4.829, 0.07, 7.913], [0.914, 3.051, 10.324], [5.716, 1.154, 10.643], [2.594, 0.757, 6.709], [7.766, 3.491, 6.705], [6.925, 4.827, 10.88], [0.278, 0.039, 5.829], [2.464, 6.873, 6.095], [4.048, 10.022, 13.127], [0.528, 1.597, 8.018], [0.104, 7.151, 11.213], [1.073, 1.298, 6.488], [4.678, 5.063, 18.485], [4.238, 7.623, 15.889], [9.133, 5.293, 16.376], [2.185, 8.938, 23.867], [0.715, 8.941, 22.474], [-0.129, 6.587, 15.492], [8.686, 8.949, 22.266], [2.187, 1.936, 23.866], [0.746, 7.132, 18.988], [9.883, 0.254, 20.643], [0.164, 3.91, 16.741], [1.04, 0.19, 24.288], [9.79, 3.614, 20.484], [2.186, 5.434, 23.864], [10.103, 3.688, 22.751], [4.203, 3.66, 20.68], [7.44, 5.44, 23.851], [3.484, 7.187, 24.237], [4.849, 7.189, 22.761], [3.512, 1.803, 20.125], [3.483, 0.188, 24.242], [7.462, 6.604, 15.561], [7.56, 4.87, 17.718], [5.453, 4.286, 16.016], [8.686, 1.939, 22.269], [7.542, 7.686, 19.23], [0.718, 5.437, 22.468], [4.847, 0.188, 22.764], [3.606, 5.528, 20.083], [2.01, 9.181, 14.656], [4.78, 0.176, 20.626], [4.309, 9.324, 18.276], [3.432, 8.942, 22.281], [0.818, 7.224, 12.815], [1.832, 5.147, 19.083], [1.816, 7.589, 17.386], [7.065, 3.038, 19.559], [5.961, 8.94, 22.468], [4.85, 3.688, 22.761], [0.393, 3.704, 18.735], [2.301, 7.423, 20.165], [5.964, 1.937, 22.474], [6.576, 9.456, 16.754], [10.105, 7.189, 22.75], [3.675, 8.93, 20.205], [8.736, 7.192, 24.219], [6.293, 0.187, 24.286], [7.438, 8.94, 23.853], [8.689, 5.441, 22.266], [5.993, 0.298, 18.165], [1.039, 3.689, 24.288], [8.735, 0.192, 24.229], [3.436, 1.936, 22.28], [1.793, 2.315, 19.164], [0.731, 0.392, 18.856], [6.634, 1.698, 16.918], [7.441, 1.938, 23.857], [10.101, 0.192, 22.754], [3.484, 3.684, 24.237], [8.758, 8.979, 20.111], [8.541, 1.917, 20.126], [5.964, 5.44, 22.467], [6.294, 3.692, 24.282], [1.042, 7.186, 24.282], [4.766, 7.181, 20.612], [8.734, 3.69, 24.222], [2.973, 9.06, 16.7], [3.435, 5.435, 22.281], [5.982, 3.516, 17.81], [0.717, 1.94, 22.472], [6.295, 7.191, 24.281], [9.851, 7.242, 20.63], [10.092, 2.036, 14.802], [2.856, 5.284, 16.333], [-0.112, 8.29, 14.306], [1.512, 10.454, 17.155], [6.246, 0.268, 14.555], [3.14, 3.884, 14.346], [6.562, 4.974, 14.413], [9.839, 5.688, 18.455], [6.057, 7.394, 17.086], [2.285, 10.449, 20.039], [7.514, 10.622, 19.484], [3.334, 7.705, 12.438], [9.784, 1.864, 18.495], [10.275, 8.991, 18.766], [3.921, 2.159, 12.521], [8.434, 4.012, 15.017], [4.665, 1.908, 18.514], [8.058, 5.633, 19.822]]}, "run_times": ["melt and quench of 2 cells with the learned potential PET-MAD, 64 runs (162 atoms): 2,281 to 5,493 s each on 4 vCPUs (AMD EPYC, Intel Xeon).", "r²SCAN relaxation, 128 runs (162 atoms): 98 to 1,058 s each on 16 vCPUs (AMD EPYC, Intel Xeon).", "HSE06 single point, 4 runs (162 atoms): 398 to 1,083 s each on 16 vCPUs (AMD EPYC, Intel Xeon)."]}